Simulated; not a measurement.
{"formula": "La8RhGe5", "space_group": "I-4", "property": "orbital make-up of the electronic states", "method": {"name": "r²SCAN, with Löwdin's projections of the states", "program": "our DFT code", "known_error": "In our tests on 61 crystals, our DFT code and VASP agreed within 0.05 eV on a centre and 1 point on a share nine times in ten, but another choice of orbitals often changes a share by 10 to 60% of itself, and typically moves a centre by 0.1 eV, or by 0.3 for an early metal's d and 0.7 for a metal's p."}, "notes": ["Our DFT code projects the states on free atoms' orbitals, made orthogonal by Löwdin's method, and our own script averages over energy, so counts and shares are approximate.", "A shell's centre is the mean energy of the middle 80% of its filled states, over all its element's atoms, and its marks are the means around their 10% and 90% points. Its count includes its share of the bonds, so a formally empty shell has one too.", "Energies are from the Fermi level, and states are counted down to −12 eV, or −17 for La 5d, Ge 4s and Ge 4p. A shell may have gaps between its marks, so its centre is a mean and needn't be a level. Weight in a distant band can pull a mark far out, and the centre too.", "Densities of states are of both spins, and are converged to about 5%, except beside narrow peaks and in dips. Those at the Fermi level are averaged over about 0.1 eV, so beside a steep edge they take in its tail.", "The rest of the states lies in shells that aren't named, such as most elements' outer s, or in no orbital, as between the atoms. Most metals' empty p shells aren't projected on, so their neighbours' counts and shares take in part of that weight.", "The d shell of La is wide enough to take in part of the neighbours' states, so its weight in the filled states and at the Fermi level can be too high.", "The f shell of La is empty in the free atom, so its count is mixed in from other states, and its weight in the filled states and at the Fermi level depends much on the projection."], "caution": "The crystal's structure or ground state is in some doubt; see the notes after the results.", "values": {"filled_shells": {"La 5d": {"electrons_per_atom": 2.0, "centre_eV": -1.78, "lower_mark_eV": -5.7, "upper_mark_eV": -0.5}, "La 4f": {"electrons_per_atom": 0.2, "centre_eV": -1.2, "lower_mark_eV": -3.5, "upper_mark_eV": -0.4}, "Rh 4d": {"electrons_per_atom": 8.4, "centre_eV": -2.39, "lower_mark_eV": -2.8, "upper_mark_eV": -1.6}, "Ge 4s": {"electrons_per_atom": 1.4, "centre_eV": -7.54, "lower_mark_eV": -7.8, "upper_mark_eV": -7.0}, "Ge 4p": {"electrons_per_atom": 3.0, "centre_eV": -1.34, "lower_mark_eV": -2.5, "upper_mark_eV": -0.5}}, "states_at_the_fermi_level_per_eV_per_atom": 0.4, "mean_states_per_eV_per_atom_in_ranges_from_the_fermi_level": {"−1.5 to 0 eV": 0.96, "−0.3 to 0 eV": 0.29, "0 to 0.3 eV": 0.36, "0 to 1.5 eV": 0.82}, "shares_at_the_fermi_level_percent": {"La 5d": 69, "Ge 4p": 13, "La 4f": 5, "Rh 4d": 1, "Ge 4s": 1, "the rest": 11}, "states_at_the_fermi_level_per_eV_per_atom_of_its_element": {"La 5d": 0.48, "La 4f": 0.038, "Rh 4d": 0.074, "Ge 4s": 0.006, "Ge 4p": 0.15}}, "structure": {"cell": {"a": 9.267, "c": 9.494}, "sites": [["La", "8g", 0.0624, 0.3002, 0.9437], ["La", "8g", 0.0668, 0.1838, 0.3161], ["Rh", "2a", 0, 0, 0], ["Ge", "2c", 0, 0.5, 0.25], ["Ge", "8g", 0.1205, 0.251, 0.6257]], "relaxed_in": "r²SCAN", "starting_structure": "a calculated one from the Alexandria database"}, "ground_state": {"method": "r²SCAN", "program": "our DFT code", "energy_above_hull_meV_per_atom": 37, "magnetic_order": "ferromagnetic", "kind_of_order_is_decided_in_this_method": false}, "notes_on_the_results": {"notes": ["Within 1.5 eV of the Fermi level the density of states, per eV and atom and averaged over about 0.1 eV, is highest (1.39) at −1.25 eV. It stays above half of that from −2.93 to −0.38 eV, which reaches beyond those 1.5 eV. Within 1.5 eV of the Fermi level it is lowest (0.24) at −0.20 eV.", "The remaining notes are on the crystal's structure and ground state.", "The magnetic order is undecided, since no order with opposed spins was tried. DFT often gives a metal weak moments that the real one lacks, so this one's may not be real."]}, "run_times": {"this_property": ["Our DFT code, r²SCAN single point with density of states (14 atoms, 6×6×6 k-mesh, 10×10×10 k-mesh for the density of states, spin-polarised): 4.5 min on 16 vCPUs (AMD EPYC)."]}}